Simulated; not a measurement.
{"formula": "NaPuGe2Br8", "space_group": "P2/m", "property": "relaxed structure and formation energy", "method": {"name": "r²SCAN+rVV10", "program": "dft", "known_error": "On compounds of Pa to Cm in our tests, with or without rVV10, it missed over 50 measured formation enthalpies by 0.07 to 0.08 eV per atom and 147 volumes by 2.2% on average."}, "notes": ["A learned potential took the relaxation's first steps, and DFT finished it. No distortion of lower symmetry was looked for, except any that an order of spins or orbitals brings, so the crystal may be unstable against one.", "The values with spin–orbit coupling rest on a further run, with no atom moved and the spins started along c. All the others leave it out. With Pa to Cm we haven't tested the coupling's effect on the formation energy against measurement, and it can differ much between functionals and between programs.", "The hull is built from a list of measured and predicted phases of these elements, in the same method. Most of those were relaxed by a learned potential and then loosely by DFT, which in a few left the potential's cell as it was.", "In our tests the cohesive energies of Th to Cm missed by up to 1 eV per atom.", "The density takes Pu's mass number as 244.", "A label such as Br1 counts that element's sites, in the structure's order.", "Our list of phases has no other structure of this formula, so none was compared.", "A partly filled 5f shell has several states in r²SCAN, and a calculation can end in one that is up to 0.1 eV per atom above the lowest, with another gap and another ranking of the magnetic orders.", "The moments on plutonium are the spins alone, without the orbital moment, which opposes the spin and is usually as large or larger. The real moments on plutonium, and their order, may be quite different, or they may vanish. With five 5f electrons plutonium's real moment is about 1 μB at most, and with six it is zero, so a larger spin here doesn't mean a larger real moment.", "Plutonium has no stable isotope, so this crystal is radioactive.", "With spin–orbit coupling a gap in r²SCAN+rVV10 is usually too narrow, so it needn't be nearer the real one than the gap without.", "r²SCAN+rVV10 can choose the wrong magnetic order, or give one to a crystal that really has none."], "caution": "Some of these results are doubtful; see the notes after them.", "structure": {"cell": {"a": 6.486, "b": 8.265, "c": 6.914, "beta": 90.59}, "sites": [["Na", "1a", 0, 0, 0], ["Pu", "1b", 0, 0.5, 0], ["Ge", "2l", 0.5, 0.2362, 0.5], ["Br", "2m", 0.2626, 0, 0.6443], ["Br", "2n", 0.246, 0.5, 0.6584], ["Br", "4o", 0.2579, 0.2505, 0.161]], "relaxed_in": "r²SCAN+rVV10", "before_relaxation": {"source": "a calculated one from the Alexandria database", "space_group": "P2/m", "cell": {"a": 6.695, "b": 8.468, "c": 6.969, "beta": 91.23}, "sites": [["Na", "1a", 0, 0, 0], ["Pu", "1b", 0, 0.5, 0], ["Ge", "2l", 0.5, 0.2376, 0.5], ["Br", "2m", 0.2781, 0, 0.6478], ["Br", "2n", 0.2584, 0.5, 0.6717], ["Br", "4o", 0.2452, 0.2542, 0.1666]]}}, "values": {"formation_energy_eV_per_atom": -1.181, "energy_above_hull_meV_per_atom": 46, "cohesive_energy_eV_per_atom": 3.25, "band_gap_eV": 1.06, "gap_is_direct": true, "least_direct_gap_eV": 1.06, "density_g_per_cm3": 4.71, "volume_Å3_per_atom": 30.88, "magnetic_order": "ferromagnetic", "kind_of_order_is_decided_in_this_method": false, "net_moment_μB_per_formula_unit": 5.0, "formation_energy_with_spin_orbit_eV_per_atom": -1.169, "band_gap_with_spin_orbit_eV": 0.85, "dimensions_of_bonding": 3, "is_polar": false, "nearest_neighbours_Å": {"Ge–Br": 2.69, "Pu–Br": 2.86, "Na–Br": 2.88}, "neighbours": {"Na": "6 Br (4 at 2.88 and 2 at 3.01 Å) [NaBr₆ octahedron]", "Pu": "6 Br (2 at 2.86 and 4 at 2.87 Å) [PuBr₆ octahedron]", "Ge": "6 Br (2 at 2.69, 2 at 2.81 and 2 at 2.95 Å) [GeBr₆ octahedron, angles 85 to 94°]", "Br1": "2 Ge at 2.69 Å (93° apart) and 1 Na at 3.01 Å", "Br2": "1 Pu at 2.86 Å and 2 Ge at 2.95 Å", "Br3": "1 Ge at 2.81 Å, 1 Pu at 2.87 Å and 1 Na at 2.88 Å"}, "shortest_distances_of_other_pairs_Å": {"Ge–Ge": 3.9}, "lowest_mixture_of_other_formulas": [{"formula": "GeBr2", "space_group": "P2_1/c", "share_of_atoms": 0.5, "formation_energy_eV_per_atom": -0.563, "structure_is_from": "the Materials Project"}, {"formula": "PuBr3", "space_group": "C2/m", "share_of_atoms": 0.333, "formation_energy_eV_per_atom": -1.936, "structure_is_from": "the Materials Project"}, {"formula": "NaBr", "space_group": "Fm-3m", "share_of_atoms": 0.167, "formation_energy_eV_per_atom": -1.8, "structure_is_from": "the Materials Project"}], "energy_above_that_mixture_meV_per_atom": 46}, "notes_on_the_results": {"notes": ["Another state ties with parallel spins, which are shown by convention.", "The lowest orders that were compared lie within 1 meV per magnetic atom of each other, so in this method the crystal would order only below about 10 K, if at all, unless other pairs of spins couple more strongly.", "Through its 6 Br, Na shares edges with 2 Pu, and corners with 8 Ge. Through its 6 Br, Pu shares edges with 2 Na, and corners with 8 Ge. Through its 6 Br, Ge shares edges with 2 Ge, and corners with 4 Na and 4 Pu.", "The formation energy is relative to bcc Na, distorted δ-Pu (not its usual form, antiferromagnetic in r²SCAN+rVV10, unlike the real metal), diamond Ge and solid Br₂.", "The magnetic order is undecided, since the lowest states are too close to rank with confidence.", "The band gap is direct, at the zone-boundary point k = (0, 0.5, 0.5). Both edges of the gap belong to the majority spin. The valence bands are as high at the zone-boundary point k = (0, 0, 0.5), to within 0.01 eV. r²SCAN puts the filled 5f levels of plutonium too high and the empty ones too low, so the real gap may be much wider than r²SCAN's, as it was by 1.5 to 2 eV in our tests of three dioxides. Here k is in the reciprocal axes of the conventional cell."]}, "run_times": {"relaxation_and_ground_state": ["The learned potential PET-OMat, first guess at the structure, which DFT may not use (12 atoms): 11 s on 4 vCPUs (Intel Xeon).", "r²SCAN+rVV10 single point, 7 runs (spin-polarised): from 53 s (12 atoms, 16 k-points, light settings) to 2.6 min (12 atoms, 36 k-points) on 4 vCPUs (Intel Xeon), summing to 9.6 min.", "r²SCAN+rVV10 single point, 8 runs (spin-polarised): from 17 s (24 atoms, 12 k-points, light settings) to 3.6 min (24 atoms, 60 k-points) on 16 vCPUs (Intel Xeon), summing to 9.1 min.", "r²SCAN+rVV10 relaxation (12 atoms, 36 k-points, spin-polarised, 8 steps): 1.9 min on 16 vCPUs (Intel Xeon).", "r²SCAN+rVV10 single point with band energies, 3 runs (12 atoms, spin-polarised): from 28 s (16 k-points, bands at 17 k-points) to 96 s (120 k-points, bands at 78 k-points) on 16 vCPUs (Intel Xeon), summing to 2.8 min.", "r²SCAN+rVV10+SOC single point with band energies, 2 runs (12 atoms, 16 k-points): 2.5 min (bands at 17 k-points) and 11 min (with a search for the band edges over many further k-points) on 16 vCPUs (Intel Xeon).", "Together these used 8.0 vCPU-hours."]}}